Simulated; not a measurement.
{"formula": "Zr5RuRh2", "space_group": "Pbam", "property": "relaxed structure and formation energy", "method": {"name": "r²SCAN", "program": "dft", "known_error": "On alloys and other crystals with few anions or none in our tests, it missed measured formation enthalpies by 0.05 eV per atom and volumes by 1.5% on average. Its competing phases and elements may have used any of our builds. Put on one zero, their energies agreed within 0.13 meV per atom in nine of ten, but about one magnetic run in fifty ended in another state."}, "notes": ["A learned potential took the relaxation's first steps, and DFT finished it. No distortion of lower symmetry was looked for, except any that an order of spins or orbitals brings, so the crystal may be unstable against one.", "The hull is built from a list of measured and predicted phases of these elements, in the same method. Most of those were relaxed by a learned potential and then loosely by DFT, which in a few left the potential's cell as it was.", "In our tests the cohesive energies of 22 transition metals missed by 0.4 eV per atom on average, and a compound carries its elements' errors in proportion.", "The states at the Fermi level are averaged over about 0.1 eV.", "A label such as Zr1 counts that element's sites, in the structure's order.", "The formation energy is relative to ω-Zr (lower in r²SCAN than its usual form), hcp Ru and fcc Rh.", "Our list of phases has no other structure of this formula, so none was compared."], "values": {"formation_energy_eV_per_atom": -0.543, "energy_above_hull_meV_per_atom": 80, "cohesive_energy_eV_per_atom": 6.25, "band_gap_eV": 0.0, "states_at_fermi_level_per_eV_per_atom": 0.82, "unenhanced_sommerfeld_coefficient_mJ_per_K2_per_mol_of_atoms": 1.94, "density_g_per_cm3": 8.47, "volume_Å3_per_atom": 18.69, "magnetic_order": "none", "dimensions_of_bonding": 3, "is_polar": false, "nearest_neighbours_Å": {"Zr–Rh": 2.79, "Zr–Ru": 2.8}, "neighbours": {"Zr1": "4 Rh at 2.79 Å, 2 Ru at 2.85 Å and 8 Zr (2 at 3.16, 4 at 3.31 and 2 at 3.33 Å)", "Zr2": "1 Ru at 2.80 Å, 8 Zr at 2.88 to 3.33 Å and 4 Rh (2 at 2.88 and 2 at 3.39 Å)", "Zr3": "2 Ru at 2.82 Å, 4 Rh at 2.84 to 3.05 Å and 7 Zr at 3.04 to 3.31 Å", "Ru": "8 Zr (2 at 2.80, 4 at 2.82 and 2 at 2.85 Å) and 4 Rh at 3.27 Å", "Rh": "10 Zr at 2.79 to 3.39 Å, 1 Rh at 3.17 Å and 2 Ru at 3.27 Å"}, "lowest_mixture_of_other_formulas": [{"formula": "Zr2Rh", "space_group": "I4/mmm", "share_of_atoms": 0.75, "formation_energy_eV_per_atom": -0.591, "structure_is_by_analogy": true}, {"formula": "ZrRu", "space_group": "Pm-3m", "share_of_atoms": 0.25, "formation_energy_eV_per_atom": -0.72, "structure_is_from": "the Materials Project"}], "energy_above_that_mixture_meV_per_atom": 80}, "structure": {"cell": {"a": 5.709, "b": 11.432, "c": 4.582}, "sites": [["Zr", "2a", 0, 0, 0], ["Zr", "4g", 0.1501, 0.2664, 0], ["Zr", "4h", 0.1582, 0.62, 0.5], ["Ru", "2c", 0, 0.5, 0], ["Rh", "4h", 0.1604, 0.8868, 0.5]], "relaxed_in": "r²SCAN", "before_relaxation": {"source": "a calculated one from the Alexandria database", "space_group": "Pbam", "cell": {"a": 5.723, "b": 11.439, "c": 4.632}, "sites": [["Zr", "2a", 0, 0, 0], ["Zr", "4g", 0.1496, 0.2653, 0], ["Zr", "4h", 0.1577, 0.6201, 0.5], ["Ru", "2c", 0, 0.5, 0], ["Rh", "4h", 0.1594, 0.8857, 0.5]]}}, "notes_on_the_results": {"notes": ["The Zr₂Rh in the mixture lies 7 meV per atom below a measured form, which is in space group I4/mcm (COD 1524522).", "No lower state came from starting with parallel or opposed spins."]}, "run_times": {"relaxation_and_ground_state": ["The learned potential PET-MAD, first guess at the structure, which DFT may not use (16 atoms): 15 s on 4 vCPUs (AMD EPYC).", "r²SCAN single point, 2 runs (16 atoms): 26 s (36 k-points, spin-polarised) and 30 s (126 k-points, light settings) on 4 vCPUs (Intel Xeon).", "r²SCAN single point, 19 runs (16 atoms): from 11 s to 31 s (both of those: 126 k-points, spin-polarised, light settings) on 16 vCPUs, summing to 7.0 min.", "r²SCAN relaxation (16 atoms, 120 k-points, 7 steps): 27 s on 16 vCPUs (Intel Xeon).", "r²SCAN single point with band energies (16 atoms, 168 k-points, bands at 130 k-points): 18 s on 16 vCPUs (Intel Xeon).", "Together these used 2.1 vCPU-hours."]}}